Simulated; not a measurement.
{"formula": "C13H15ClO", "space_group": "P-1", "property": "electric field gradients and quadrupole couplings", "method": {"name": "r²SCAN+rVV10", "program": "dft", "known_error": "In our tests on 74 crystals, 83 quadrupole couplings of various elements lay typically 10% from the measured ones, and within 25% four times in five, though small ones can be far off."}, "notes": ["The gradients are for atoms at rest. Vzz is the tensor's principal value of largest size. A coupling is the size of eQVzz/h, for the isotope's tabulated quadrupole moment Q (Stone, IAEA, INDC(NDS)-0833, 2021). A site's number counts its element's sites in the structure's order.", "Our tests had no ²H. Where water or a CH₃, NH₃ or NH₄ group turns, a measured coupling is an average, and can be far smaller.", "The remaining notes are on the crystal's structure and ground state.", "In a crystal of molecules, the gap in r²SCAN+rVV10 was typically 35 to 45% narrower than by G₀W₀ in our tests."], "structure": {"cell": {"a": 5.587, "b": 9.817, "c": 10.86, "alpha": 100.47, "beta": 102.36, "gamma": 103.53}, "sites": [["C", "2i", 0.0215, 0.103, 0.344], ["C", "2i", 0.0312, 0.0546, 0.2169], ["C", "2i", 0.0949, 0.6319, 0.8726], ["C", "2i", 0.0983, 0.5106, 0.7637], ["C", "2i", 0.1738, 0.5777, 0.3111], ["C", "2i", 0.1835, 0.0417, 0.8724], ["C", "2i", 0.1996, 0.9423, 0.6178], ["C", "2i", 0.2449, 0.4135, 0.8232], ["C", "2i", 0.2368, 0.5778, 0.6718], ["C", "2i", 0.3449, 0.7239, 0.9579], ["C", "2i", 0.3588, 0.8131, 0.0705], ["C", "2i", 0.4147, 0.0366, 0.709], ["C", "2i", 0.411, 0.0888, 0.8374], ["H", "2i", 0.1675, 0.663, 0.3896], ["H", "2i", 0.1626, 0.3715, 0.8962], ["H", "2i", 0.1766, 0.0803, 0.9713], ["H", "2i", 0.2051, 0.0943, 0.1896], ["H", "2i", 0.1413, 0.6505, 0.6299], ["H", "2i", 0.203, 0.9033, 0.5185], ["H", "2i", 0.1808, 0.8107, 0.0967], ["H", "2i", 0.2823, 0.5107, 0.3537], ["H", "2i", 0.2357, 0.3221, 0.746], ["H", "2i", 0.2762, 0.6272, 0.248], ["H", "2i", 0.2357, 0.4917, 0.592], ["H", "2i", 0.4462, 0.4709, 0.8687], ["H", "2i", 0.4357, 0.6371, 0.7209], ["H", "2i", 0.4113, 0.9275, 0.3197], ["H", "2i", 0.4836, 0.2867, 0.0697], ["O", "2i", 0.1056, 0.3475, 0.1111], ["Cl", "2i", 0.2899, 0.2243, 0.4559]], "relaxed_in": "r²SCAN+rVV10", "starting_structure": "a measured one from the Crystallography Open Database"}, "values": {"sites": {"C1": {"Vzz_1e21_V_per_m2": -3.57, "asymmetry": 0.62}, "C2": {"Vzz_1e21_V_per_m2": 2.54, "asymmetry": 0.29}, "C3": {"Vzz_1e21_V_per_m2": 5.09, "asymmetry": 0.23}, "C4": {"Vzz_1e21_V_per_m2": -0.35, "asymmetry": 0.07}, "C5": {"Vzz_1e21_V_per_m2": 0.56, "asymmetry": 0.2}, "C6": {"Vzz_1e21_V_per_m2": 2.95, "asymmetry": 0.06}, "C7": {"Vzz_1e21_V_per_m2": 2.47, "asymmetry": 0.26}, "C8": {"Vzz_1e21_V_per_m2": 0.93, "asymmetry": 0.29}, "C9": {"Vzz_1e21_V_per_m2": 0.86, "asymmetry": 0.23}, "C10": {"Vzz_1e21_V_per_m2": 2.57, "asymmetry": 0.38}, "C11": {"Vzz_1e21_V_per_m2": 3.79, "asymmetry": 0.37}, "C12": {"Vzz_1e21_V_per_m2": 2.95, "asymmetry": 0.13}, "C13": {"Vzz_1e21_V_per_m2": 2.62, "asymmetry": 0.21}, "H1": {"Vzz_1e21_V_per_m2": 2.82, "asymmetry": 0.03, "isotope": "2H", "quadrupole_coupling_size_MHz": 0.195, "highest_NQR_line_MHz": 0.147}, "H2": {"Vzz_1e21_V_per_m2": 2.73, "asymmetry": 0.03, "isotope": "2H", "quadrupole_coupling_size_MHz": 0.189, "highest_NQR_line_MHz": 0.143}, "H3": {"Vzz_1e21_V_per_m2": 2.87, "asymmetry": 0.07, "isotope": "2H", "quadrupole_coupling_size_MHz": 0.198, "highest_NQR_line_MHz": 0.152}, "H4": {"Vzz_1e21_V_per_m2": 2.89, "asymmetry": 0.08, "isotope": "2H", "quadrupole_coupling_size_MHz": 0.199, "highest_NQR_line_MHz": 0.153}, "H5": {"Vzz_1e21_V_per_m2": 2.82, "asymmetry": 0.03, "isotope": "2H", "quadrupole_coupling_size_MHz": 0.195, "highest_NQR_line_MHz": 0.148}, "H6": {"Vzz_1e21_V_per_m2": 2.91, "asymmetry": 0.07, "isotope": "2H", "quadrupole_coupling_size_MHz": 0.201, "highest_NQR_line_MHz": 0.154}, "H7": {"Vzz_1e21_V_per_m2": 2.77, "asymmetry": 0.04, "isotope": "2H", "quadrupole_coupling_size_MHz": 0.191, "highest_NQR_line_MHz": 0.145}, "H8": {"Vzz_1e21_V_per_m2": 2.8, "asymmetry": 0.03, "isotope": "2H", "quadrupole_coupling_size_MHz": 0.194, "highest_NQR_line_MHz": 0.147}, "H9": {"Vzz_1e21_V_per_m2": 2.77, "asymmetry": 0.03, "isotope": "2H", "quadrupole_coupling_size_MHz": 0.192, "highest_NQR_line_MHz": 0.145}, "H10": {"Vzz_1e21_V_per_m2": 2.81, "asymmetry": 0.03, "isotope": "2H", "quadrupole_coupling_size_MHz": 0.194, "highest_NQR_line_MHz": 0.147}, "H11": {"Vzz_1e21_V_per_m2": 2.78, "asymmetry": 0.03, "isotope": "2H", "quadrupole_coupling_size_MHz": 0.192, "highest_NQR_line_MHz": 0.146}, "H12": {"Vzz_1e21_V_per_m2": 2.74, "asymmetry": 0.04, "isotope": "2H", "quadrupole_coupling_size_MHz": 0.19, "highest_NQR_line_MHz": 0.144}, "H13": {"Vzz_1e21_V_per_m2": 2.79, "asymmetry": 0.04, "isotope": "2H", "quadrupole_coupling_size_MHz": 0.193, "highest_NQR_line_MHz": 0.146}, "H14": {"Vzz_1e21_V_per_m2": 2.88, "asymmetry": 0.07, "isotope": "2H", "quadrupole_coupling_size_MHz": 0.199, "highest_NQR_line_MHz": 0.152}, "H15": {"Vzz_1e21_V_per_m2": 2.77, "asymmetry": 0.07, "isotope": "2H", "quadrupole_coupling_size_MHz": 0.191, "highest_NQR_line_MHz": 0.147}, "O": {"Vzz_1e21_V_per_m2": -17.6, "asymmetry": 0.22, "isotope": "17O", "quadrupole_coupling_size_MHz": 10.9, "highest_NQR_line_MHz": 3.24}, "Cl": {"Vzz_1e21_V_per_m2": 34.7, "asymmetry": 0.16, "Vzz_axis": "towards a neighbouring C", "isotope": "35Cl", "quadrupole_coupling_size_MHz": 68.6, "highest_NQR_line_MHz": 34.4}}}, "ground_state": {"method": "r²SCAN+rVV10", "program": "dft", "energy_above_hull_meV_per_atom": 155, "magnetic_order": "none"}, "notes_on_the_results": {"notes": ["By Löwdin's projections, Cl's p orbital along the axis of Vzz holds 1.27 electrons, and the two across it 1.93 each on average. These counts move charge from anions to cations, so they compare only between sites with like neighbours, and to about 0.03 electron. In our tests such counts followed large changes of a gradient, but not always those of about 10%.", "The remaining notes are on the crystal's structure and ground state.", "Its volume ends 6% smaller than in the measured structure from which it began. The calculation leaves out thermal and zero-point expansion."]}, "run_times": {"this_property": ["r²SCAN+rVV10 single point with electric field gradients (60 atoms, 84 k-points): 17 s on 16 vCPUs (AMD EPYC).", "r²SCAN+rVV10 single point (60 atoms, 84 k-points): 68 s on 16 vCPUs (Intel Xeon).", "Together these used 23 vCPU-minutes."]}}